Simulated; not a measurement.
{"formula": "LaNi3ZnAl", "space_group": "P2/m", "property": "relaxed structure and formation energy", "method": {"name": "r²SCAN", "program": "dft", "known_error": "On alloys and other crystals with few anions or none in our tests, it missed measured formation enthalpies by 0.05 eV per atom and volumes by 1.5% on average. Its competing phases and elements may have used any of our builds. Put on one zero, their energies agreed within 0.13 meV per atom in nine of ten, but about one magnetic run in fifty ended in another state."}, "notes": ["A learned potential took the relaxation's first steps, and DFT finished it. No distortion of lower symmetry was looked for, except any that an order of spins or orbitals brings, so the crystal may be unstable against one.", "The hull is built from a list of measured and predicted phases of these elements, in the same method. Most of those were relaxed by a learned potential and then loosely by DFT, which in a few left the potential's cell as it was.", "In our tests the cohesive energies of 22 transition metals missed by 0.4 eV per atom on average, and a compound carries its elements' errors in proportion.", "The states at the Fermi level are averaged over about 0.1 eV.", "A label such as Ni1 counts that element's sites, in the structure's order.", "Our list of phases has no other structure of this formula, so none was compared."], "values": {"formation_energy_eV_per_atom": -0.407, "energy_above_hull_meV_per_atom": 56, "cohesive_energy_eV_per_atom": 4.23, "band_gap_eV": 0.0, "states_at_fermi_level_per_eV_per_atom": 0.66, "unenhanced_sommerfeld_coefficient_mJ_per_K2_per_mol_of_atoms": 1.56, "density_g_per_cm3": 7.26, "volume_Å3_per_atom": 15.52, "magnetic_order": "none", "dimensions_of_bonding": 3, "is_polar": false, "nearest_neighbours_Å": {"Ni–Al": 2.49, "Ni–Ni": 2.49, "Ni–Zn": 2.56, "La–Ni": 2.97}, "neighbours": {"La": "10 Ni at 2.97 to 3.30 Å, 4 Zn at 3.23 Å and 4 Al at 3.30 Å", "Ni1": "4 Ni at 2.49 Å, 2 Al at 2.52 Å, 2 Zn at 2.60 Å and 4 La at 3.30 Å [icosahedron]", "Ni2": "2 Al at 2.49 Å, 5 Ni (2 at 2.49 and 3 at 2.89 to 3.14 Å), 2 Zn at 2.56 Å and 3 La (1 at 2.97, 1 at 2.98 and 1 at 2.99 Å)", "Zn": "6 Ni (4 at 2.56 and 2 at 2.60 Å), 2 Al at 2.61 Å and 4 La at 3.23 Å [distorted icosahedron]", "Al": "6 Ni (4 at 2.49 and 2 at 2.52 Å), 2 Zn at 2.61 Å and 4 La at 3.30 Å [icosahedron]"}, "lowest_mixture_of_other_formulas": [{"formula": "LaNi2Zn", "space_group": "R-3m", "share_of_atoms": 0.667, "formation_energy_eV_per_atom": -0.358, "structure_is_from": "OQMD"}, {"formula": "NiAl", "space_group": "Pm-3m", "share_of_atoms": 0.333, "formation_energy_eV_per_atom": -0.676, "structure_is_from": "the Materials Project"}], "energy_above_that_mixture_meV_per_atom": 56}, "structure": {"cell": {"a": 5.046, "b": 4.048, "c": 5.209, "beta": 118.93}, "sites": [["La", "1a", 0, 0, 0], ["Ni", "1h", 0.5, 0.5, 0.5], ["Ni", "2m", 0.3271, 0, 0.6555], ["Zn", "1e", 0.5, 0.5, 0], ["Al", "1f", 0, 0.5, 0.5]], "relaxed_in": "r²SCAN", "before_relaxation": {"source": "a calculated one, made by putting other elements into a structure from the Materials Project or the Crystallography Open Database and relaxing it with the learned potential PET-OMat", "space_group": "P2/m", "cell": {"a": 5.049, "b": 4.087, "c": 5.224, "beta": 118.83}, "sites": [["La", "1a", 0, 0, 0], ["Ni", "1h", 0.5, 0.5, 0.5], ["Ni", "2m", 0.3245, 0, 0.6515], ["Zn", "1e", 0.5, 0.5, 0], ["Al", "1f", 0, 0.5, 0.5]]}}, "notes_on_the_results": {"notes": ["The formation energy is relative to double hcp La, ferromagnetic fcc Ni, hcp Zn and fcc Al.", "No lower state came from starting with parallel or opposed spins."]}, "run_times": {"relaxation_and_ground_state": ["r²SCAN single point, 9 runs (6 atoms): from 9 s (392 k-points, light settings) to 18 s (960 k-points) on 4 vCPUs (AMD EPYC), summing to 2.0 min.", "r²SCAN single point, 5 runs (12 atoms, spin-polarised, light settings): from 9 s (192 k-points) to 17 s (196 k-points) on 16 vCPUs (AMD EPYC), summing to 58 s.", "r²SCAN relaxation, 2 runs (6 atoms): 11 s (420 k-points, 5 steps) and 16 s (960 k-points, 4 steps) on 16 vCPUs (AMD EPYC).", "r²SCAN single point with band energies (6 atoms, 504 k-points, bands at 680 k-points): 10 s on 16 vCPUs (AMD EPYC).", "Together these used 33 vCPU-minutes."]}}